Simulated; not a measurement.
{"formula": "C10H10N2NiS8", "space_group": "P2_1/c", "property": "band gap", "method": {"name": "HSE06, without phonons or spin–orbit coupling, but for the values that name the coupling", "program": "dft", "known_error": ""}, "notes": ["HSE06's band edges were sought on its k-mesh, at points where the ground state's bands lie at or near their edges, and where its own levels pointed to a narrower gap. So a place that symmetry doesn't fix is usually taken from those bands, and is only rough.", "Coordinates of k are in the reciprocal axes of the conventional cell."], "values": {"band_gap_eV": 0.28, "gap_type": "indirect", "valence_top_at": "Γ", "conduction_bottom_at": "zone-boundary point k = (0.5, 0, −0.5)", "least_direct_gap_eV": 0.62, "least_direct_gap_at": "near k = (0.08, 0, −0.13)", "band_gap_with_spin_orbit_eV": 0.28}, "structure": {"cell": {"a": 7.271, "b": 21.245, "c": 5.621, "beta": 110.44}, "sites": [["N", "4e", 0.0618, 0.1268, 0.4237], ["H", "4e", 0.2572, 0.1529, 0.2518], ["H", "4e", 0.2647, 0.2359, 0.5728], ["H", "4e", 0.346, 0.0966, 0.4987], ["H", "4e", 0.3544, 0.1802, 0.8203], ["H", "4e", 0.5022, 0.2023, 0.6428], ["Ni", "2a", 0, 0, 0], ["C", "4e", 0.0185, 0.088, 0.5921], ["C", "4e", 0.0974, 0.654, 0.2564], ["C", "4e", 0.1819, 0.5832, 0.9519], ["C", "4e", 0.2639, 0.1405, 0.4428], ["C", "4e", 0.3516, 0.1931, 0.631], ["S", "4e", 0.0971, 0.7019, 0.486], ["S", "4e", 0.1846, 0.0482, 0.8343], ["S", "4e", 0.2654, 0.5376, 0.7656], ["S", "4e", 0.3121, 0.6291, 0.2091]], "relaxed_in": "r²SCAN+rVV10", "starting_structure": "a measured one from the Crystallography Open Database"}, "ground_state": {"method": "r²SCAN+rVV10", "program": "dft", "energy_above_hull_meV_per_atom": 190, "band_gap_eV": 0.18, "magnetic_order": "none"}, "notes_on_the_results": {"notes": ["Spin–orbit coupling doesn't change the gap in r²SCAN on this structure, and so is taken not to change HSE06's."]}, "run_times": {"this_property": ["HSE06 single point with band energies, 4 runs (62 atoms, 12 k-points): from 58 s (bands at 6 k-points) to 1.8 min (bands at 5 k-points) on 32 vCPUs (Intel Xeon), summing to 5.3 min.", "HSE06 single point (62 atoms, 12 k-points): 32 s on 32 vCPUs (Intel Xeon).", "r²SCAN single point, 2 runs (62 atoms): 10 s (12 k-points) and 38 s (60 k-points) on 16 vCPUs.", "r²SCAN single point with band energies, 3 runs (62 atoms, 30 k-points): from 18 s (bands at 10 k-points) to 40 s (bands at 79 k-points) on 16 vCPUs (AMD EPYC), summing to 80 s.", "r²SCAN+SOC single point with band energies (62 atoms, 20 k-points, with a search for the band edges over many further k-points): 36 s on 16 vCPUs (AMD EPYC).", "Together these used 3.8 vCPU-hours.", "Of these, the runs added for a study of the band edges with spin–orbit coupling (methods run: r²SCAN, r²SCAN+SOC) used 44 vCPU-minutes.", "A calculation may also rest on runs that weren't added for it."]}}